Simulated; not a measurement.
{"formula": "Ag2CuPSe4", "space_group": "I-4", "property": "Seebeck coefficient against doping and temperature", "of": {"carriers": "holes"}, "method": {"name": "Boltzmann equation at a constant relaxation time, on HSE06's bands with spin–orbit coupling, as our own script fitted them to its levels and r²SCAN's", "program": "The DFT code and BoltzTraP2 26.3.1", "known_error": "In our tests on 16 doped crystals with gaps under 1 eV in r²SCAN, it missed 66 measured coefficients by 20 μV/K in the median, and nine in ten by under 70."}, "notes": ["BoltzTraP2 interpolated the bands from 338 k-points that symmetry leaves distinct, and misses further points near the edges by about 4 meV.", "Each mass is that of one parabolic band with as many holes and the same conductivity or Seebeck coefficient.", "The values without an axis are for grains of all orientations side by side.", "While one sign of carrier conducts, the coefficient depends on how the relaxation time changes with energy, and not on its length. The second set of values has scattering in proportion to the density of states, which in doped crystals missed measurements by more, nearly always falling short, and sometimes had the wrong sign.", "Doping only moves the Fermi level in the static crystal's bands, which is crude at 10²¹ per cm³. Phonon drag and polarons are left out, and whether the crystal can be so doped or so heated isn't calculated.", "The remaining notes are on the crystal's structure and ground state.", "r²SCAN puts Cu's and Ag's filled d levels too high, so such a compound's gap is typically 0.6 to 1.1 eV too narrow, and can close."], "caution": "Some of these results are doubtful; see the notes after them.", "structure": {"cell": {"a": 5.94, "c": 10.575}, "sites": [["Ag", "2a", 0, 0, 0], ["Ag", "2c", 0, 0.5, 0.25], ["Cu", "2b", 0, 0, 0.5], ["P", "2d", 0, 0.5, 0.75], ["Se", "8g", 0.202, 0.2648, 0.6273]], "relaxed_in": "r²SCAN", "starting_structure": "a calculated one from the Alexandria database"}, "values": {"net_doping_per_cm3": [1e+18, 1e+19, 1e+20, 1e+21], "seebeck_coefficient_microvolt_per_K": {"300 K": [533, 343, 186, 89], "600 K": [692, 495, 305, 145], "900 K": [754, 562, 366, 182]}, "seebeck_coefficient_with_scattering_by_density_of_states_microvolt_per_K": {"300 K": [397, 211, 83, -2], "600 K": [552, 355, 173, 41], "900 K": [430, 441, 251, 90]}, "seebeck_coefficient_by_axis_microvolt_per_K": {"a": {"300 K": [542, 349, 187, 93], "600 K": [696, 499, 309, 149], "900 K": [758, 566, 370, 186]}, "c": {"300 K": [518, 331, 186, 80], "600 K": [683, 486, 297, 136], "900 K": [746, 554, 358, 175]}}, "conductivity_over_relaxation_time_1e18_per_ohm_m_s": {"300 K": [0.046, 0.45, 4.3, 33], "600 K": [0.034, 0.34, 3.3, 26], "900 K": [0.025, 0.25, 2.5, 21]}, "conductivity_over_relaxation_time_by_axis_1e18_per_ohm_m_s": {"a": {"300 K": [0.045, 0.45, 4.3, 34], "600 K": [0.035, 0.35, 3.4, 28], "900 K": [0.026, 0.26, 2.6, 22]}, "c": {"300 K": [0.047, 0.45, 4.1, 31], "600 K": [0.032, 0.32, 3.1, 24], "900 K": [0.023, 0.23, 2.2, 19]}}, "undoped_seebeck_coefficient_microvolt_per_K": {"900 K": -452}, "undoped_seebeck_coefficient_with_scattering_by_density_of_states_microvolt_per_K": {"900 K": -647}, "undoped_seebeck_coefficient_by_axis_microvolt_per_K": {"a": {"900 K": -444}, "c": {"900 K": -469}}, "undoped_conductivity_over_relaxation_time_1e18_per_ohm_m_s": {"900 K": 0.0039}, "undoped_conductivity_over_relaxation_time_by_axis_1e18_per_ohm_m_s": {"a": {"900 K": 0.0039}, "c": {"900 K": 0.0038}}, "undoped_carriers_of_each_sign_per_cm3": {"900 K": 2.4e+16}, "fermi_level_below_the_valence_band_top_eV": {"300 K": [-0.08, -0.02, 0.06, 0.18], "600 K": [-0.25, -0.13, -0.01, 0.14], "900 K": [-0.47, -0.29, -0.11, 0.09]}, "conductivity_mass_in_electron_masses": {"300 K": [0.62, 0.63, 0.66, 0.86], "600 K": [0.83, 0.83, 0.86, 1.1], "900 K": [1.1, 1.1, 1.1, 1.3]}, "seebeck_mass_in_electron_masses": {"300 K": [1.4, 1.4, 1.8, 3.2], "600 K": [2.3, 2.3, 2.5, 2.9], "900 K": [2.6, 2.6, 2.7, 2.7]}, "highest_power_factor_over_relaxation_time_1e10_W_per_m_K2_s": {"300 K": 26, "600 K": 56, "900 K": 71}, "doping_at_that_power_factor_per_cm3": {"300 K": 9e+20, "600 K": 9e+20, "900 K": 1e+21}, "seebeck_coefficient_at_that_power_factor_microvolt_per_K": {"300 K": 92, "600 K": 152, "900 K": 182}, "with_a_coefficient_of_at_least_100_microvolt_per_K": {"highest_power_factor_over_relaxation_time_1e10_W_per_m_K2_s": {"300 K": 26}, "doping_at_that_power_factor_per_cm3": {"300 K": 7e+20}, "seebeck_coefficient_at_that_power_factor_microvolt_per_K": {"300 K": 100}}, "gap_of_these_bands_eV": 1.22}, "ground_state": {"method": "r²SCAN", "program": "dft", "energy_above_hull_meV_per_atom": 13, "magnetic_order": "none"}, "notes_on_the_results": {"notes": ["The bands are r²SCAN's, corrected by a fit to HSE06's own levels at 48 k-points. Near the edges the fit misses a point that is left out of it by about 9 meV, on average.", "The bands have a gap of 1.22 eV, against a gap of 0.58 eV in r²SCAN with spin–orbit coupling.", "Within 0.3 eV of their top, the valence bands have maxima at Γ (one valley), at Γ (one valley, 0.07 eV lower), at a point near k = (0.6, 0.01, 0) (4 valleys, in one spin–orbit branch, 0.14 eV lower), at the zone-boundary point k = (0.5, 0.5, 0) (2 valleys, 0.15 eV lower) and further off at other points. Here k is in the reciprocal axes of the conventional cell. Near the valence band's top the fit misses one of HSE06's own levels by 28 meV, so a valley there may be only the fit's, and the holes' masses and coefficients may be well off. Valleys with a barrier of under 15 meV between them count as one. Where the coupling parts the spins, a valley that is named for a point may lie beside it.", "At 900 K and light doping, the undoped crystal's own electrons and holes shrink the second set's values, which then hang on the gap.", "The undoped values hang on the gap, and the coefficient above all on the assumption that electrons and holes have the same relaxation time. At 900 K they hold only for a perfect crystal, since a real one's defects can outnumber so few carriers. At 300 and 600 K the gap is too wide for the sums to give them.", "The highest power factor is sought among the dopings of 10¹⁷ to 10²¹ per cm³ that give the coefficient the carriers' own sign, and leave the Fermi level within 0.5 eV of the gap. At 900 K it is still rising at one of those limits. At 300 K its coefficient is under 100 μV/K in size, so the carriers' own conduction of heat would leave a poor thermoelectric."]}, "run_times": {"this_property": ["r²SCAN+SOC single point with band energies, 7 runs (8 atoms, 5×5×5 k-mesh): from 13 s (bands at 6 k-points) to 60 s (bands at 119 k-points) on 16 vCPUs (AMD EPYC), summing to 3.7 min.", "Gaussian-process model of a hybrid's correction to the bands, 4 runs: 2 s each on 4 vCPUs (AMD EPYC), summing to 8 s.", "HSE06+SOC single point with band energies, 3 runs (8 atoms, 3×3×3 k-mesh, light settings): from 2.9 min (bands at 12 k-points) to 3.6 min (bands at 18 k-points) on 16 vCPUs (AMD EPYC), summing to 10 min.", "BoltzTraP2, band interpolation and Boltzmann transport (8 atoms, 10 bands, 338 irreducible k-points): 14 s on 4 vCPUs (AMD EPYC).", "BoltzTraP2, band interpolation and search for valleys (8 atoms, 10 bands, 338 irreducible k-points): 13 s on 4 vCPUs (AMD EPYC).", "Together these used 3.7 vCPU-hours."]}}